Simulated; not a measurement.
{"formula": "IrGa", "space_group": "Pm-3m", "property": "Bader charges", "method": {"name": "r²SCAN, with Bader's analysis of the density", "program": "our DFT code", "known_error": "In our tests on over 100 crystals, our DFT code's and VASP's mean charges of an element differed by 0.01 e in the median, and by about 0.3 e at most, in perchlorates, where our DFT code's match a calculation with all the electrons."}, "notes": ["A Bader charge is not an oxidation state: in a salt it's usually smaller, and in an alloy it also counts how the atoms share the space.", "Our own script averages the atoms' charges, and gives any maximum of the density on a bond between two like atoms of a non-metal or metalloid to those atoms.", "Electrons between the atoms, as in an electride, count as an atom's unless the density has a maximum there.", "The values leave out spin–orbit coupling.", "The remaining notes are on the crystal's structure and ground state.", "A real form can lie above another if it is made at high pressure or temperature. DFT can also misrank two forms, as r²SCAN puts rutile above anatase, and hcp Co above bcc."], "structure": {"cell": {"a": 3.026}, "sites": [["Ir", "1a", 0, 0, 0], ["Ga", "1b", 0.5, 0.5, 0.5]], "relaxed_in": "r²SCAN", "starting_structure": "a measured one from the Crystallography Open Database"}, "values": {"mean_charges_e": {"Ir": -0.88, "Ga": 0.88}, "mean_basin_volumes_Å3": {"Ir": 17.9, "Ga": 9.8}}, "ground_state": {"method": "r²SCAN", "program": "our DFT code", "energy_above_hull_meV_per_atom": 11, "magnetic_order": "none"}, "notes_on_the_results": {"notes": ["The remaining notes are on the crystal's structure and ground state.", "The crystal lies 11 meV per atom above another structure of this formula, one built by analogy with a form of ZrIr, in space group C2/m."]}, "run_times": {"this_property": ["Our DFT code, r²SCAN single point with Bader charges (2 atoms, 8,788 k-points): 3 s on 4 vCPUs (AMD EPYC)."]}}